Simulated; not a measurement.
{"formula": "CaAl4O7", "space_group": "C2/c", "property": "point defect", "of": {"defect": "N on O's site", "site": ["O", "8f", 0.1929, 0.4436, 0.0808]}, "method": {"name": "HSE06 supercell at one k-point, with the atoms held where r²SCAN left them after a search in PBEsol, and corrected for its size", "program": "VASP 6.6.1, with our DFT code for the band gap and the permittivities, and pydefect 0.10.1 for the correction", "known_error": "Only two deep acceptors' levels were checked, which were 0.06 and 0.13 eV deeper than measured."}, "notes": ["Only the nearest neighbours are listed, so longer bonds may be left out.", "The remaining notes are on the crystal's structure and ground state.", "The gap in r²SCAN is typically 20 to 30% too narrow, by our tests."], "caution": "Some of these results are doubtful; see the notes after them.", "structure": {"cell": {"a": 12.855, "b": 8.876, "c": 5.449, "beta": 106.51}, "sites": [["Ca", "4e", 0, 0.1937, 0.25], ["Al", "8f", 0.1204, 0.4405, 0.7442], ["Al", "8f", 0.1632, 0.0861, 0.8038], ["O", "4e", 0, 0.4681, 0.25], ["O", "8f", 0.1152, 0.0532, 0.0689], ["O", "8f", 0.1185, 0.2549, 0.6489], ["O", "8f", 0.1929, 0.4436, 0.0808]], "relaxed_in": "r²SCAN", "starting_structure": "a measured one from the Crystallography Open Database"}, "values": {"host_band_gap_eV": 5.83, "stable_charges": null, "transition_levels": [{"charges": "+2/0", "above_valence_band_eV": null, "below_conduction_band_eV": null}, {"charges": "0/-1", "above_valence_band_eV": 2.37, "below_conduction_band_eV": 3.46}]}, "ground_state": {"method": "r²SCAN", "program": "our DFT code", "energy_above_hull_meV_per_atom": 3, "magnetic_order": "none"}, "notes_on_the_results": {"notes": ["Charges from +3 to −1 were calculated, in a supercell of 96 atoms whose images lie 10.4 Å apart. There, at one mean-value k-point, away from Γ, VASP relaxed 16 defect structures with PBEsol, and then, with r²SCAN, the best at each charge that the defect held. A relaxation stops, often at its first step in the second functional, once it is predicted to gain under 4 meV more in the first or 8 meV in the second, and that gain is counted. One that runs out of steps may have up to 50 meV left. The size correction (after Kumagai and Oba) uses a static permittivity of 6.2 to 13.5 by axis. Of three sites it is on the one that is lowest at a charge of −1, by 0.17 and 0.93 eV in PBEsol. Its other charges were started only there, and on another site its levels may differ. Of the four sites that O has, only three were calculated.", "VASP then ran HSE06 on four of the defect's structures and on the perfect cell, with the atoms held. Those are the states that were stable in r²SCAN or might become so, and the hybrid hasn't tested any other charge. The valence-band top is the perfect cell's highest level, moved by r²SCAN's step from its k-point to the true top, and the gap of 5.8 eV is HSE06's by our DFT code.", "The study in r²SCAN has these doubts. The closed shell at a charge of +1 came out unstable beside a stable open one, from whose structure it wasn't started. So a lower form or spin of it may have been missed, and its energy and levels aren't settled. The hybrid ran only on its structures, so a level beside a charge of +1 isn't settled here either.", "As the Fermi level rises through the gap, the defect's charge seems to go from +2 to 0, then −1. (+2/0) isn't settled, and came out 0.89 eV above the valence-band top and 4.94 eV below the conduction-band bottom. It takes more than one electron at once (negative U), and there the charge +1 lies 0.15 eV higher. (0/−1) lies 2.37 eV above the valence-band top and 3.46 eV below the conduction-band bottom.", "Counting from the valence-band top, the study from r²SCAN's energies, in the same gap, has (+2/0) at 0.81 eV; (0/−1) at 2.37 eV. Not all of that study's levels are settled.", "At a charge of −1, it has 3 Al at 1.79 Å, where O had 3 Al at 1.80 Å, and lies 0.3 Å off the site. At a charge of 0, with one unpaired electron and 84% of the atoms' spin on one N, it has 3 Al at 1.86 to 1.89 Å, where O had 3 Al at 1.80 Å. At a charge of +2, with one unpaired electron and 75% of the atoms' spin on one N, it has 1 O at 1.42 Å and 1 Al at 1.95 Å, where O had 3 Al at 1.80 Å (of which 2 Al are now 2.07 to 2.41 Å away), and lies 0.3 Å off the site, and one O atom has moved 1.2 Å towards the defect's site.", "HSE06 often makes so wide a gap too narrow, by a few tenths of an eV or, in the widest, by over 2 eV, so levels may lie further from one edge or both than is given, and one just inside the true gap may be missed."]}, "run_times": {"this_property": ["Our DFT code, r²SCAN single point (24 atoms, 36 k-points): 13 s on 4 vCPUs (AMD EPYC).", "Our DFT code, HSE06 single point (24 atoms, 30 k-points): 58 s on 16 vCPUs (AMD EPYC).", "Our DFT code, r²SCAN single point with band energies (24 atoms, 60 k-points, bands at 4 k-points): 16 s on 4 vCPUs (AMD EPYC).", "Our DFT code, r²SCAN DFPT Γ-point phonons, permittivity and Born charges with their ground state (24 atoms, 36 k-points, further k-points of its own for the field's response): 36 s on 16 vCPUs (AMD EPYC).", "pydefect, finite-size charge corrections, 20 runs: 2 to 4 s each on 4 vCPUs, summing to 52 s.", "Its runs, timed or not, include those on the perfect crystal, and the semilocal search for the defect's structures."]}}